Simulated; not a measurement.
{"formula": "C5H3NI2", "space_group": "Fmm2", "property": "band gap", "method": {"name": "HSE06, without phonons or spin–orbit coupling, but for the values that name the coupling", "program": "dft", "known_error": ""}, "notes": ["HSE06's band edges were sought on its k-mesh, at points where the ground state's bands lie at or near their edges, and where its own levels pointed to a narrower gap. So a place that symmetry doesn't fix is usually taken from those bands, and is only rough.", "The change that spin–orbit coupling makes to the gap is from HSE06 made self-consistent with it.", "Coordinates of k are in the reciprocal axes of the conventional cell."], "structure": {"cell": {"a": 6.649, "b": 17.026, "c": 6.143}, "sites": [["C", "4a", 0, 0, 0], ["C", "8c", 0, 0.0663, 0.3392], ["C", "8c", 0, 0.0706, 0.1137], ["H", "4a", 0, 0, 0.8228], ["H", "8c", 0, 0.1264, 0.0297], ["N", "4a", 0, 0, 0.4509], ["I", "8c", 0, 0.1711, 0.5244]], "relaxed_in": "r²SCAN+rVV10", "starting_structure": "a measured one from the Crystallography Open Database"}, "values": {"band_gap_eV": 3.87, "gap_type": "indirect", "valence_top_at": "zone-boundary point k = (1, 0, 0)", "conduction_bottom_at": "zone-boundary point k = (1, 1, 0)", "least_direct_gap_eV": 4.38, "least_direct_gap_at": "near k = (0.87, 0, 0)", "band_gap_with_spin_orbit_eV": 3.84, "least_direct_gap_with_spin_orbit_eV": 4.33}, "ground_state": {"method": "r²SCAN+rVV10", "program": "dft", "energy_above_hull_meV_per_atom": 356, "band_gap_eV": 3.12, "band_gap_with_spin_orbit_eV": 3.09, "magnetic_order": "none"}, "run_times": {"this_property": ["HSE06 single point with band energies, 2 runs (11 atoms): 10 s (25 k-points, bands at 3 k-points) and 12 s (32 k-points, bands at 4 k-points) on 16 vCPUs.", "HSE06+SOC single point with band energies (11 atoms, 25 k-points, bands at 3 k-points): 42 s on 16 vCPUs (AMD EPYC 9R45).", "Together these used 17 vCPU-minutes."]}}